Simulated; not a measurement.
{"formula": "BaSi2O5", "space_group": "C2/c", "property": "point defect", "of": {"defect": "Cr on Si's site", "site": ["Si", "8f", 0.0664, 0.1069, 0.7711]}, "method": {"name": "r²SCAN supercell at one k-point, searched from several starting structures in PBEsol, relaxed in VASP, given its energies by single points in our DFT code, corrected for its size, and set against HSE06's band edges", "program": "VASP 6.6.1 for the supercells' structures, with our DFT code for their energies, our DFT code for the band edges and the permittivity, and pydefect 0.10.1 for the correction", "known_error": "Twenty-nine levels of Ti to Cu, nearly all in tetrahedral semiconductors, were 0.2 eV from measured ones on average, but both in gaps of over 3.5 eV were 0.8 too high; formation energies were 0.5 eV off for Schottky and Frenkel pairs, nearly all in halides, and a like calculation of neutral oxygen vacancies was 0.8 eV off. All those tests but the oxygen vacancies' had VASP's energies for the supercells, and not our DFT code's. The cells weren't relaxed again in our DFT code, which would usually change the energies only slightly. A capture's relaxation and emission peak are more sensitive to that."}, "notes": ["The remaining notes are on the crystal's structure and ground state.", "The gap in r²SCAN is typically 20 to 30% too narrow, by our tests."], "caution": "Some of these results are doubtful; see the notes after them.", "values": {"host_band_gap_eV": 6.57, "stable_charges": [2, 1, 0, -1, -2], "transition_levels": [{"charges": "+2/+1", "above_valence_band_eV": 0.84, "below_conduction_band_eV": 5.73}, {"charges": "+1/0", "above_valence_band_eV": 2.14, "below_conduction_band_eV": 4.44}, {"charges": "0/-1", "above_valence_band_eV": 4.37, "below_conduction_band_eV": 2.21}, {"charges": "-1/-2", "above_valence_band_eV": 5.86, "below_conduction_band_eV": 0.71}], "formation_energy_with_fermi_level_at_valence_band_top_eV": {"+2": -1.83, "+1": -0.99, "0": 1.15, "-1": 5.51, "-2": 11.38, "-3": 18.21}, "formation_energy_with_fermi_level_in_mid_gap_eV": 1.15, "growth_for_these_energies": {"favours_the_defect": "most", "chemical_potentials_from_elements_at_0_K_eV": {"Cr": -3.83, "Si": -6.09}, "in_equilibrium_with": ["solid Ba₂Si₃O₈ from the Materials Project", "solid Cr₂O₃ from the Materials Project", "solid BaCrO₄ from the Materials Project"]}, "unpaired_electrons": {"+2": 0, "+1": 1, "0": 2, "-1": 3, "-2": 4}, "capture_of_a_carrier": {"charge_before": -1, "captures": "hole", "zero_phonon_line_eV": 4.37, "relaxation_energy_eV": 1.77, "mean_phonon_energy_meV": 70, "huang_rhys_factor": null, "classical_barrier_to_nonradiative_capture_eV": null, "emission_peak_if_radiative_eV": 2.6, "emission_width_at_300_K_eV": 0.89}}, "structure": {"cell": {"a": 23.231, "b": 4.657, "c": 13.655, "beta": 97.53}, "sites": [["Ba", "4a", 0, 0, 0], ["Ba", "8f", 0.1638, 0.4523, 0.4362], ["Si", "8f", 0.0664, 0.1069, 0.7711], ["Si", "8f", 0.1022, 0.4116, 0.1504], ["Si", "8f", 0.237, 0.3758, 0.1795], ["O", "4e", 0, 0.77, 0.25], ["O", "8f", 0.0705, 0.4665, 0.5498], ["O", "8f", 0.0693, 0.1217, 0.1807], ["O", "8f", 0.0864, 0.0064, 0.3789], ["O", "8f", 0.1077, 0.3792, 0.7476], ["O", "8f", 0.1687, 0.322, 0.1355], ["O", "8f", 0.2297, 0.0072, 0.9061], ["O", "8f", 0.2369, 0.4354, 0.7806]], "relaxed_in": "r²SCAN", "starting_structure": "a measured one from the Crystallography Open Database"}, "ground_state": {"method": "r²SCAN", "program": "our DFT code", "energy_above_hull_meV_per_atom": 0, "magnetic_order": "none"}, "notes_on_the_results": {"notes": ["Charges from +2 to −4 were calculated, in a supercell of 96 atoms whose images lie 9.3 Å apart. There, at one mean-value k-point, away from Γ, VASP relaxed 47 defect structures with PBEsol, and then, with r²SCAN, the best at each charge that the defect held. A relaxation stops, often at its first step in the second functional, once it is predicted to gain under 4 meV more in the first or 8 meV in the second, and that gain is counted. One that runs out of steps may have up to 50 meV left. The size correction (after Kumagai and Oba) uses a static permittivity of 6.7 to 9.2 by axis. Of three sites it is on the one that is lowest at a charge of +2, by 0.08 and 0.13 eV in PBEsol. Its other charges were started only there, and on another site its levels may differ.", "Aligned by the mean electrostatic potential, HSE06's valence-band top lies 0.81 eV below r²SCAN's, and its conduction-band bottom 0.31 eV above r²SCAN's, whose gap is 5.45 eV with the supercell's settings. Unless it is said below, a deep level stays put while those edges move, so its depth changes by that edge's shift.", "The formation energies and levels are from single points in our DFT code with r²SCAN, at the same k-point, on the structures that VASP relaxed: the perfect cell's and the defect's at charges of +2, +1, 0, −1, −2, −3 and −4. The elements' energies are our DFT code's too, as the chemical potentials are. The structures, the spins, the orbitals that decide which states count and the relaxation that follows a capture are VASP's. So are r²SCAN's own gap and band edges above, and the energy by which the perfect crystal traps a carrier, which therefore compares only roughly with the energies here.", "At a charge of +2, it has 4 O at 1.57 to 1.69 Å, where Si had 4 O at 1.58 to 1.65 Å. At a charge of +1, with one unpaired electron and 87% of the atoms' spin on one Cr, it has 4 O at 1.60 to 1.73 Å, where Si had 4 O at 1.58 to 1.65 Å. At a charge of 0, with two unpaired electrons and 94% of the atoms' spin on one Cr, it has 4 O at 1.66 to 1.80 Å, where Si had 4 O at 1.58 to 1.65 Å. At a charge of −1, with three unpaired electrons and 95% of the atoms' spin on one Cr, it has 4 O at 1.78 to 1.93 Å, where Si had 4 O at 1.58 to 1.65 Å. At a charge of −2, with four unpaired electrons and 94% of the atoms' spin on one Cr, it has 4 O at 1.86 to 2.10 Å, where Si had 4 O at 1.58 to 1.65 Å, and lies 0.4 Å off the site.", "At a charge of −1 the defect can capture a hole from the valence-band top, which frees 4.37 eV. The atoms then move, by 5.0 amu^½ Å in mass-weighted distance, and give 1.77 eV to phonons, so the emission peaks at 2.60 eV. Of that relaxation, 0.44 eV is the correction for the cell's size, mostly for the ions' polarisation beyond it. The motion and its forces are only those within the cell. By the forces that set off that motion, the phonons' mean energy is 70 meV. That makes the band 0.83 eV wide at half its height in the cold, and 0.89 eV at 300 K. The classical barrier to capture and the Huang–Rhys factor are too sensitive to the small forces that were left on the initial structure to be given. Any error in HSE06's gap passes into these energies. Stiff modes rule the phonons' mean energy, so a Huang–Rhys factor made from it would be a lower bound. This isn't the light of a transition within Cr's own d or f shells, which wasn't calculated. The hole is taken from its band's edge, though by this method it first traps itself in this crystal, by 1.19 eV, which would lower the zero-phonon line by as much. In our tests in GaN, this method's emission peaks were 0.15 to 0.9 eV too low.", "At a charge of 0 and −2 at least one starting structure didn't settle, or rearranged the whole cell, and is left out. Where Cr has a partly filled d or f shell, its levels are less sure, since r²SCAN misplaces such a shell.", "With the Fermi level at the valence-band top, the formation energy is 28.51 eV at a charge of −4. By these runs that charge is never stable, and in a larger cell the defect may not keep it.", "O₂ is taken as no richer than at 1000 K and 1 bar, and all else is at 0 K. With the Fermi level less than 0.99 eV above the valence-band top, or less than 1.06 eV below the conduction-band bottom, its energy is below zero, so it would form until it had pushed the Fermi level back.", "The size correction reaches 1.7 eV, so the energy at a charge of −3 is less sure. By this method, the last hole at a charge of +2 is bound hardly more deeply, if at all, than one that traps itself in the perfect crystal, which gains 1.19 eV with its self-interaction avoided. So it may belong or pass to the host, and that charge may not be stable. Only the nearest neighbours are listed, so longer bonds may be left out. HSE06 often makes so wide a gap too narrow, by a few tenths of an eV or, in the widest, by over 2 eV, so levels may lie further from one edge or both than is given, and one just inside the true gap may be missed. The edges' error also passes into the formation energies of charged states, and of those with a shallow or localised carrier.", "Another form of this crystal is 5 meV per atom lower, so this one may be unstable to a distortion that this supercell can't hold."]}, "run_times": {"this_property": ["Our DFT code, r²SCAN single point (48 atoms, 15 k-points): 13 s on 16 vCPUs (AMD EPYC).", "Our DFT code, r²SCAN single point, 8 runs (96 atoms, 1 k-point): from 29 s to 72 s (spin-polarised, charged cell) on 4 vCPUs (Intel Xeon), summing to 7.1 min.", "Our DFT code, HSE06 single point (48 atoms, 10 k-points): 2.6 min on 32 vCPUs (AMD EPYC).", "Our DFT code, r²SCAN single point with band energies (48 atoms, 48 k-points, bands at 4 k-points): 21 s on 16 vCPUs (AMD EPYC).", "Our DFT code, r²SCAN DFPT Γ-point phonons, permittivity and Born charges with their ground state (48 atoms, 15 k-points, further k-points of its own for the field's response): 2.3 min on 16 vCPUs (AMD EPYC).", "pydefect, finite-size charge corrections, 41 runs: 2 to 4 s each on 4 vCPUs, summing to 99 s.", "Its runs, timed or not, include those on the perfect crystal, and any on an element, but not those behind its hull of competing phases."]}}